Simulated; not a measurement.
{"formula": "TaNi6Zn", "space_group": "P4/mmm", "property": "magnetic moments under pressure", "method": {"name": "r²SCAN, from cells of slightly less and more volume with the shape and atoms relaxed, at 0 K", "program": "dft", "known_error": "In our tests of r²SCAN on three strongly magnetic metals, the net moment's fall with pressure was within 12% of the measured one in two of them, but three times too small in YFe₂, and in 29 crystals whose d ln m/d ln V was 1 or more, another meta-GGA found no magnetic order in half, and typically differed by a factor of two in the rest."}, "notes": ["The values leave out spin–orbit coupling."], "caution": "The crystal's structure or ground state is in some doubt; see the notes after the results.", "structure": {"cell": {"a": 3.607, "c": 7.05}, "sites": [["Ta", "1a", 0, 0, 0], ["Ni", "1c", 0.5, 0.5, 0], ["Ni", "1d", 0.5, 0.5, 0.5], ["Ni", "4i", 0, 0.5, 0.2547], ["Zn", "1b", 0, 0, 0.5]], "relaxed_in": "r²SCAN", "starting_structure": "a guess, made by putting other elements into another crystal's structure, and relaxing or resizing it with learned potentials"}, "values": {"log_moment_slope_with_log_volume": 1.22, "hydrostatic_bulk_modulus_GPa": 218}, "ground_state": {"method": "r²SCAN", "program": "dft", "energy_above_hull_meV_per_atom": 0, "magnetic_order": "ferromagnetic"}, "notes_on_the_results": {"notes": ["With 2% less and more volume (steps of 0.02 in ln V), and the shape and atoms relaxed, in the same magnetic order, the pressure changes by +4.56 and −4.15 GPa, which is a bulk modulus of 218 GPa. Each 1% of volume changes a by 0.33% and c by 0.35%.", "The integral of the spin density's size, which is 0.12 μB per atom, changes by −2.43% when squeezed and by +2.44% when stretched, so d ln m/d ln V is 1.22. The net moment changes by −0.004 and +0.003 μB per formula unit.", "The remaining notes are on the crystal's structure and ground state.", "DFT often gives a metal weak moments that the real one lacks, so this one's may not be real."]}, "run_times": {"this_property": ["r²SCAN relaxation in a fixed cell, 5 runs (8 atoms, 968 k-points, spin-polarised): from 11 s (1 step) to 17 s (3 steps) on 16 vCPUs (AMD EPYC), summing to 72 s."]}}